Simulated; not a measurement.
{"material": "amorphous SiO₂/largely crystalline HfO₂ with an oxide layer of 50% Ge and 50% Ti", "family": "dipole layers between amorphous silica and largely crystalline hafnia", "design": {"dopant": "Ge", "codopant": "Ti", "share": 50}, "added_cations_1e14_per_cm2": {"Ge": 3.63, "Ti": 3.63}, "method": "Learned potentials made this structure. NEP89 quenched the two films, and PET-MAD relaxed them, and then, with every mass set to 25 u, melted the middle of the stack at 5000 K, held it at 3200 K for 4.5 ps, cooled it to 1400 K in 9 ps and then to 100 K, and relaxed it. r²SCAN at 500 eV (PAW, Γ point, dipole correction) then relaxed it for up to 12 steps, towards 0.12 eV/Å. Atoms tagged 0 stayed where the potentials put them, and those tagged 2 moved as one body. The undoped stacks' and crystalline oxides' values were calculated beforehand in the DFT code, with the same PAW files. A threshold shift is the vacuum step of a blank, which is the same stack with a layer of HfO₂, less this stack's.", "check_against_measurements": "This method missed its check: for six elements, differences between mean shifts were 0.32 V off, where 0.25 was allowed and predicting no change gives 0.44. That supports a large change's direction, and not its size. The other quantities are unchecked. No measured shift was compared for Ge. Measured with Ti alone, in other stacks: about +0.25 V for 1 nm of its oxide (Maeng et al., Applied Physics Letters 96, 082905, 2010).", "limits": "There is no silicon channel, gate metal or fixed charge, and the layer was put at the interface by hand. The potentials have no explicit long-range electrostatics. PET-MAD's energies favour large dipoles more than r²SCAN's do, so it probably exaggerates differences between layers. The slab's free faces can set its gap. The melt's height is fixed by an assumed volume for each oxide, which the added thickness mostly repeats.", "note": "This is one small glass. Its step scatters from glass to glass by 0.6 to 1.2 V, depending on the layer, so only the mean of many is a prediction. A state's shares are as the DFT code divides it among the atoms, and another division would give other shares.", "zero_of_the_shifts": "The blank only adds HfO₂ to HfO₂, which should shift nothing, yet its vacuum step lies 0.26 ± 0.05 V from that of the stack with no layer, for an unknown cause. So the zero of these shifts is unsure by about that much, and those from the blank were mostly more negative than the measured ones. This layer's mean shift is negative from the blank and positive from the stack with no layer, so the calculation doesn't show which way it moves a threshold.", "threshold_shift_of_all_cells_V": {"mean": -0.12, "standard_error": 0.07, "cells": 124, "mean_from_the_stack_with_no_layer": 0.134}, "r2SCAN": {"vacuum_step_hafnia_less_silica_eV": -1.229, "slab_gap_eV": 3.158, "highest_filled_state_shares": {"Si": 0.0, "O": 0.95, "Hf": 0.05, "Ge": 0.0, "Ti": 0.0}, "lowest_empty_state_shares": {"Si": 0.0, "O": 0.21, "Hf": 0.02, "Ge": 0.01, "Ti": 0.76}, "threshold_shift_V": -0.398, "largest_force_left_eV_per_angstrom": 0.058, "dopants": {"Ge": {"effective_coordination_number": 3.98, "oxygen_bond_angstrom": 1.755, "share_of_its_oxygens_on_Si": 0.36, "share_of_its_oxygens_on_Hf": 0.36}, "Ti": {"effective_coordination_number": 4.06, "oxygen_bond_angstrom": 1.855, "share_of_its_oxygens_on_Si": 0.35, "share_of_its_oxygens_on_Hf": 0.59}}, "Si_O_Si_bridges": 42, "oxygens_on_one_Si": 12, "O_O_bonds": 0}, "structure_from_the_learned_potentials": {"cell_angstrom": [10.5, 10.5, 29.0], "elements": "Si Si O O Si O O Si O Si Si Si O O O O Si Si O O O O Si O O O O O Si O Si O O O O O Si O Si O Si O O O O O O O O O Si O Si Si Si Si O Si O O O O O Si Si O O O O O O Si O O O O O O Hf O O O O O Hf O O Hf O Hf O O Hf O O O Hf Hf O Hf Hf O O Hf O O O O Hf Hf O Hf Hf Hf O O O O Hf O O O O O O O Hf O Hf Hf O O Hf O O O O Hf Hf Hf O Hf O O O O Ge O O O O Ti O O Ti Ge O O O O Ti Ti O Ge Ge O O O", "tags": "100111101110010111010010101001011010100111000111111010001110000100111010112212212112222221111121121222211212222121211112221111112122212121211122111111111111111111111111", "positions_angstrom": [[8.953, 5.879, 13.638], [10.06, 7.42, 6.251], [2.42, 7.739, 7.389], [3.994, 8.283, 9.722], [9.663, 8.798, 13.262], [0.648, 3.455, 9.395], [6.104, 3.138, 10.135], [6.4, 3.985, 6.797], [5.709, 10.308, 10.6], [4.323, 3.126, 13.89], [9.046, 3.282, 11.862], [7.18, 6.887, 5.944], [9.618, 8.591, 7.303], [4.454, 3.269, 12.269], [2.889, 2.609, 8.313], [1.134, 9.556, 10.159], [1.2, 2.89, 10.82], [7.561, 3.237, 9.434], [6.654, 5.325, 5.855], [7.27, 4.708, 16.378], [2.307, 5.9, 5.594], [6.117, 7.909, 5.214], [5.136, 4.045, 11.033], [0.992, 3.598, 6.787], [4.045, 4.486, 9.933], [8.722, 7.001, 5.385], [0.696, 9.058, 12.758], [6.251, 1.048, 8.361], [8.091, 9.01, 7.667], [9.23, 7.267, 12.866], [3.432, 8.661, 8.239], [2.001, 1.478, 10.472], [6.852, 0.396, 13.946], [0.709, 1.144, 8.235], [9.311, 4.546, 12.822], [4.889, 4.062, 7.367], [6.45, 5.028, 15.045], [2.571, 5.163, 8.068], [4.986, 8.916, 5.839], [1.166, 5.774, 13.635], [1.686, 0.318, 9.287], [4.154, 1.562, 14.212], [0.806, 8.001, 5.347], [0.138, 6.085, 7.012], [6.625, 2.439, 6.216], [9.591, 0.932, 14.051], [8.021, 1.622, 9.747], [3.121, 3.999, 14.545], [10.446, 2.486, 11.734], [8.568, 3.972, 10.461], [4.64, 9.086, 10.998], [2.778, 10.134, 8.232], [1.701, 8.813, 11.507], [1.266, 2.675, 8.122], [3.678, 4.028, 8.433], [6.469, 0.862, 6.736], [3.718, 6.143, 12.686], [8.229, 0.73, 13.184], [8.0, 2.151, 12.408], [7.447, 4.266, 7.996], [7.717, 10.283, 6.68], [4.834, 8.659, 7.445], [3.55, 8.438, 5.152], [6.951, 0.342, 9.616], [1.484, 5.181, 6.842], [7.299, 7.582, 7.43], [1.93, 4.165, 11.519], [7.801, 9.52, 9.185], [9.828, 8.958, 17.824], [5.354, 0.035, 5.811], [1.669, 7.188, 11.192], [2.321, 7.546, 5.774], [10.41, 4.429, 20.107], [10.474, 6.222, 18.167], [3.685, 4.394, 23.797], [6.13, 7.888, 23.844], [7.892, 0.986, 20.201], [6.45, 6.136, 22.032], [7.567, 0.888, 22.312], [2.611, 4.384, 20.152], [3.729, 6.133, 21.836], [7.28, 9.716, 18.59], [2.531, 7.881, 20.183], [8.984, 9.636, 21.835], [7.568, 4.387, 22.318], [8.938, 7.889, 23.793], [3.684, 0.889, 23.787], [2.319, 7.885, 22.314], [6.126, 0.884, 23.837], [1.254, 4.514, 18.54], [5.12, 7.846, 20.065], [7.816, 4.36, 20.165], [8.974, 9.693, 19.704], [7.897, 7.893, 20.19], [8.932, 0.89, 23.789], [8.663, 9.824, 12.442], [4.4, 7.57, 16.192], [10.232, 6.136, 23.421], [10.436, 7.953, 20.045], [2.319, 4.388, 22.318], [4.984, 9.634, 23.416], [6.449, 2.638, 22.03], [1.204, 9.637, 22.034], [6.49, 4.423, 18.44], [2.078, 9.449, 18.266], [6.129, 4.383, 23.848], [0.693, 1.074, 16.437], [8.978, 2.642, 21.836], [4.981, 6.135, 23.424], [2.316, 0.888, 22.316], [3.728, 2.644, 21.837], [9.203, 6.142, 19.782], [7.57, 7.886, 22.318], [3.887, 2.637, 19.652], [1.2, 6.136, 22.027], [10.256, 0.91, 19.387], [5.178, 2.821, 18.091], [7.679, 2.702, 18.241], [9.109, 2.734, 19.704], [8.936, 4.394, 23.794], [3.732, 9.634, 21.831], [1.199, 2.637, 22.027], [2.578, 0.833, 20.104], [7.3, 5.764, 13.814], [2.402, 6.265, 18.376], [10.038, 3.443, 17.93], [1.37, 0.859, 18.285], [5.093, 4.484, 19.926], [10.231, 9.636, 23.423], [3.942, 6.165, 19.728], [0.88, 7.884, 23.844], [0.875, 0.888, 23.845], [4.981, 2.637, 23.423], [8.436, 0.414, 16.553], [0.879, 4.384, 23.844], [5.32, 6.222, 14.955], [3.688, 7.887, 23.786], [3.821, 9.497, 19.617], [10.23, 2.637, 23.421], [6.539, 7.808, 18.526], [9.187, 3.052, 15.45], [6.466, 1.085, 18.183], [6.455, 9.635, 22.024], [8.978, 6.138, 21.835], [7.733, 6.128, 18.428], [9.476, 5.84, 15.162], [9.674, 1.381, 15.711], [2.697, 6.75, 15.737], [7.26, 8.137, 16.532], [4.662, 8.779, 17.818], [2.32, 2.669, 18.284], [1.124, 7.77, 18.705], [5.196, 6.19, 17.883], [1.018, 4.552, 16.313], [5.442, 6.536, 12.824], [2.079, 5.784, 12.141], [4.577, 9.021, 14.884], [9.542, 8.879, 14.895], [3.222, 9.424, 11.793], [5.735, 3.692, 14.496], [9.488, 4.489, 16.407], [5.257, 0.219, 14.818], [5.955, 5.337, 11.58], [8.702, 9.106, 16.431], [2.032, 5.275, 15.087], [5.0, 0.725, 19.535], [5.52, 8.112, 11.969], [5.626, 0.627, 16.477]]}, "structure_after_r2SCAN": {"cell_angstrom": [10.5, 10.5, 29.0], "elements": "Si Si O O Si O O Si O Si Si Si O O O O Si Si O O O O Si O O O O O Si O Si O O O O O Si O Si O Si O O O O O O O O O Si O Si Si Si Si O Si O O O O O Si Si O O O O O O Si O O O O O O Hf O O O O O Hf O O Hf O Hf O O Hf O O O Hf Hf O Hf Hf O O Hf O O O O Hf Hf O Hf Hf Hf O O O O Hf O O O O O O O Hf O Hf Hf O O Hf O O O O Hf Hf Hf O Hf O O O O Ge O O O O Ti O O Ti Ge O O O O Ti Ti O Ge Ge O O O", "tags": "100111101110010111010010101001011010100111000111111010001110000100111010112212212112222221111121121222211212222121211112221111112122212121211122111111111111111111111111", "positions_angstrom": [[9.03, 6.044, 13.603], [10.06, 7.42, 6.251], [2.42, 7.739, 7.389], [4.026, 8.322, 9.725], [9.735, 8.964, 13.297], [0.686, 3.488, 9.392], [6.153, 3.208, 10.182], [6.4, 3.985, 6.797], [5.74, 10.369, 10.596], [4.405, 3.343, 13.969], [9.117, 3.432, 11.856], [7.18, 6.887, 5.944], [9.618, 8.591, 7.303], [4.537, 3.455, 12.343], [2.889, 2.609, 8.313], [1.152, 9.605, 10.189], [1.251, 2.952, 10.823], [7.59, 3.288, 9.45], [6.654, 5.325, 5.855], [7.367, 5.018, 16.418], [2.307, 5.9, 5.594], [6.117, 7.909, 5.214], [5.182, 4.149, 11.041], [0.992, 3.598, 6.787], [4.059, 4.484, 9.931], [8.722, 7.001, 5.385], [0.781, 9.168, 12.81], [6.251, 1.048, 8.361], [8.091, 9.01, 7.667], [9.281, 7.451, 12.862], [3.432, 8.661, 8.239], [2.027, 1.525, 10.467], [6.988, 0.584, 14.018], [0.709, 1.144, 8.235], [9.424, 4.738, 12.753], [4.889, 4.062, 7.367], [6.538, 5.271, 15.076], [2.571, 5.163, 8.068], [4.986, 8.916, 5.839], [1.258, 5.921, 13.657], [1.703, 0.345, 9.295], [4.247, 1.779, 14.289], [0.806, 8.001, 5.347], [0.138, 6.085, 7.012], [6.625, 2.439, 6.216], [9.72, 1.147, 14.072], [8.037, 1.671, 9.739], [3.206, 4.208, 14.634], [10.488, 2.586, 11.736], [8.618, 4.05, 10.431], [4.671, 9.155, 10.985], [2.778, 10.134, 8.232], [1.746, 8.886, 11.536], [1.266, 2.675, 8.122], [3.678, 4.028, 8.433], [6.469, 0.862, 6.736], [3.785, 6.214, 12.682], [8.346, 0.92, 13.225], [8.068, 2.333, 12.449], [7.447, 4.266, 7.996], [7.717, 10.283, 6.68], [4.834, 8.659, 7.445], [3.55, 8.438, 5.152], [6.986, 0.379, 9.612], [1.484, 5.181, 6.842], [7.299, 7.582, 7.43], [1.972, 4.236, 11.528], [7.826, 9.549, 9.18], [9.835, 9.274, 17.876], [5.354, 0.035, 5.811], [1.721, 7.267, 11.218], [2.321, 7.546, 5.774], [10.508, 4.817, 20.156], [10.603, 6.636, 18.268], [3.786, 4.798, 23.855], [6.232, 8.293, 23.903], [7.982, 1.381, 20.251], [6.551, 6.541, 22.091], [7.668, 1.293, 22.37], [2.709, 4.797, 20.205], [3.831, 6.538, 21.894], [7.355, 10.101, 18.647], [2.628, 8.268, 20.242], [9.085, 10.04, 21.894], [7.669, 4.792, 22.377], [9.039, 8.293, 23.851], [3.785, 1.294, 23.846], [2.42, 8.29, 22.372], [6.227, 1.288, 23.896], [1.353, 4.921, 18.594], [5.218, 8.238, 20.128], [7.919, 4.755, 20.22], [9.058, 10.084, 19.75], [7.992, 8.286, 20.243], [9.033, 1.295, 23.847], [8.776, 10.022, 12.472], [4.528, 7.85, 16.248], [10.333, 6.54, 23.48], [10.533, 8.369, 20.125], [2.42, 4.792, 22.377], [5.085, 10.039, 23.474], [6.55, 3.043, 22.088], [1.305, 10.041, 22.092], [6.591, 4.808, 18.514], [2.14, 9.855, 18.344], [6.23, 4.788, 23.906], [0.79, 1.416, 16.494], [9.079, 3.046, 21.894], [5.082, 6.539, 23.482], [2.417, 1.293, 22.375], [3.83, 3.049, 21.896], [9.301, 6.542, 19.842], [7.672, 8.29, 22.376], [3.978, 3.036, 19.716], [1.301, 6.54, 22.085], [10.343, 1.298, 19.414], [5.274, 3.208, 18.167], [7.778, 3.083, 18.295], [9.202, 3.123, 19.761], [9.037, 4.798, 23.852], [3.833, 10.038, 21.89], [1.3, 3.041, 22.085], [2.666, 1.244, 20.161], [7.382, 5.881, 13.779], [2.528, 6.666, 18.412], [10.136, 3.829, 17.982], [1.474, 1.271, 18.348], [5.199, 4.879, 19.999], [10.332, 10.04, 23.481], [4.044, 6.555, 19.789], [0.982, 8.289, 23.902], [0.976, 1.293, 23.904], [5.082, 3.041, 23.481], [8.527, 0.712, 16.551], [0.98, 4.789, 23.902], [5.44, 6.486, 14.967], [3.789, 8.292, 23.845], [3.912, 9.881, 19.662], [10.331, 3.042, 23.479], [6.631, 8.195, 18.593], [9.278, 3.304, 15.464], [6.551, 1.472, 18.254], [6.556, 10.04, 22.083], [9.079, 6.543, 21.894], [7.838, 6.516, 18.477], [9.557, 6.046, 15.125], [9.785, 1.64, 15.719], [2.853, 6.999, 15.72], [7.268, 8.494, 16.577], [4.705, 9.108, 17.873], [2.419, 3.078, 18.348], [1.225, 8.165, 18.792], [5.305, 6.549, 17.941], [1.103, 4.901, 16.38], [5.507, 6.635, 12.799], [2.138, 5.856, 12.15], [4.685, 9.305, 14.952], [9.58, 9.071, 14.925], [3.268, 9.5, 11.785], [5.81, 3.921, 14.583], [9.559, 4.741, 16.419], [5.389, 0.481, 14.906], [6.001, 5.475, 11.508], [8.75, 9.404, 16.454], [2.145, 5.528, 15.124], [5.079, 1.107, 19.59], [5.569, 8.21, 11.97], [5.729, 0.963, 16.556]]}, "run_times": ["melt and quench of 2 cells with the learned potential PET-MAD, 64 runs (168 atoms): 2,103 to 5,665 s each on 4 vCPUs (AMD EPYC, Intel Xeon).", "r²SCAN relaxation, 126 runs (168 atoms): 106 to 608 s each on 16 vCPUs (AMD EPYC, Intel Xeon).", "HSE06 single point, 4 runs (168 atoms): 455 to 755 s each on 16 vCPUs (AMD EPYC)."]}